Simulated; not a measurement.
{"formula": "Y2NiAs2", "space_group": "P6_3/mmc", "property": "band gap", "method": {"name": "HSE06, without phonons or spin–orbit coupling", "program": "dft", "known_error": "In our tests HSE06 closed several narrow gaps, of up to 0.3 eV, and an optical one of 0.75 eV. A zero can also be false where the real crystal has a lower symmetry."}, "values": {"band_gap_eV": 0.0}, "structure": {"cell": {"a": 4.079, "c": 14.317}, "sites": [["Y", "4f", "1/3", "2/3", 0.6173], ["Ni", "2b", 0, 0, 0.25], ["As", "2a", 0, 0, 0], ["As", "2c", "1/3", "2/3", 0.25]], "relaxed_in": "r²SCAN", "starting_structure": "a calculated one from the Open Quantum Materials Database"}, "ground_state": {"method": "r²SCAN", "program": "dft", "energy_above_hull_meV_per_atom": 36, "band_gap_eV": 0.0, "magnetic_order": "none"}, "run_times": {"this_property": ["HSE06 single point with band energies (10 atoms, 98 k-points, bands at 2 k-points): 31 s on 16 vCPUs (AMD EPYC)."]}}